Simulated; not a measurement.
{"formula": "K2Ni(H2P2O7)2·2H2O", "space_group": "P-1", "property": "surface energy and band edges", "of": {"face": "(1 0 0)", "termination": "H (out of HO), with O (out of HO) at 0.77 Å and K at 1.08 Å beneath it as cut"}, "method": {"name": "r²SCAN+U (U = 2.4 eV on Ni) on a slab, with HSE06 for the band edges that are marked so", "program": "dft", "known_error": "Magnets with a gap are untested, and on ten faces of other crystals ionisation energies were on average 0.8 eV too low in r²SCAN and 0.4 eV off in HSE06, and up to 1.7 and 1.1 too low. No slab in those tests had a U."}, "notes": ["The slab was started in the crystal's magnetic order, and no other was tried at the face.", "The moments are sizes, for each element's outermost atoms, however deep those lie. Each is within a sphere whose radius is about 0.4 of its atom's shortest bond, so a change in that bond at the face changes the value by that alone.", "The cut isn't flat, but goes round some atoms.", "With a U, the d or f electrons at a face may have several states, and no other was sought.", "The slab is bare and stoichiometric. A learned potential (PET-OMat) chose its cut and starting positions, from which r²SCAN+U relaxed it, with its middle held. A reconstruction may have been missed.", "The remaining notes are on the crystal's structure and ground state.", "In our tests on oxides of divalent Mn or Ni, the gap in r²SCAN with a U was mostly too narrow, by up to 1.8 eV.", "r²SCAN+U can choose the wrong magnetic order, or give one to a crystal that really has none."], "caution": "Some of these results are doubtful; see the notes after them.", "values": {"surface_energy_J_per_m2": 0.2, "ionisation_energy_eV": 6.68, "electron_affinity_eV": 1.58, "ionisation_energy_hse06_eV": 7.34, "electron_affinity_hse06_eV": 1.06, "gap_at_face_eV": 5.1, "tensile_surface_stress_averaged_over_directions_N_per_m": 0.1, "outer_atoms_move_out_from_slab_middle_A": {"H": -1.09}, "moment_within_spheres_of_topmost_atoms_μB": {"Ni": 1.74}, "their_moment_within_spheres_in_the_crystal_μB": {"Ni": 1.75}}, "structure": {"cell": {"a": 6.833, "b": 7.327, "c": 7.521, "alpha": 80.52, "beta": 72.33, "gamma": 83.08}, "sites": [["K", "2i", 0.3889, 0.7633, 0.201], ["Ni", "1a", 0, 0, 0], ["H", "2i", 0.114, 0.3113, 0.7875], ["H", "2i", 0.1276, 0.1712, 0.6461], ["H", "2i", 0.2509, 0.4536, 0.0328], ["H", "2i", 0.4449, 0.2249, 0.4276], ["P", "2i", 0.1761, 0.2231, 0.2553], ["P", "2i", 0.252, 0.6884, 0.7402], ["O", "2i", 0.0485, 0.2062, 0.7699], ["O", "2i", 0.0655, 0.7339, 0.6463], ["O", "2i", 0.2046, 0.1052, 0.1023], ["O", "2i", 0.244, 0.8278, 0.8682], ["O", "2i", 0.243, 0.4887, 0.8326], ["O", "2i", 0.2631, 0.1411, 0.4143], ["O", "2i", 0.266, 0.4158, 0.1661], ["O", "2i", 0.4374, 0.71, 0.5581]], "relaxed_in": "r²SCAN+U (U = 2.4 eV on Ni)", "starting_structure": "a measured one from the Crystallography Open Database", "slab": {"atoms": 93, "thickness_A": 19.5, "surface_cell": {"a": 7.33, "b": 7.52, "gamma": 80.5}}}, "ground_state": {"method": "r²SCAN+U", "program": "dft", "energy_above_hull_meV_per_atom": 0, "magnetic_order": "ferromagnetic", "kind_of_order_is_decided_in_this_method": false}, "notes_on_the_results": {"notes": ["Relaxing moves H atoms by up to 1.5 Å, so the values are of a face that has rearranged, and may no longer end as it was cut.", "The cut breaks 11.0 K–O (2.91 to 3.38 Å) bonds per nm², besides 3.7 H–O (1.49 Å) contacts, for the two new faces together.", "The remaining notes are on the crystal's structure and ground state.", "The magnetic order is undecided, since the lowest states are too close to rank with confidence."]}, "run_times": {"this_property": ["The learned potential PET-OMat, first guess at the structure, which DFT may not use (31 atoms): 16 s on 4 vCPUs (AMD EPYC).", "The learned potential PET-OMat, screening and relaxations of candidate slabs, 4 runs: from 2.3 min (at most 96 atoms, 1 face) to 13 min (at most 96 atoms, 13 faces) on 16 vCPUs (Intel Xeon), summing to 24 min.", "r²SCAN+U relaxation in a fixed cell, 5 runs (9 k-points, spin-polarised, cell with vacuum): from 84 s (62 atoms, 10 steps) to 2.4 min (62 atoms, 17 steps) on 16 vCPUs (AMD EPYC), summing to 9.3 min.", "r²SCAN+U single point, 10 runs (spin-polarised): from 12 s (31 atoms, 36 k-points) to 59 s (93 atoms, 9 k-points, cell with vacuum) on 16 vCPUs (AMD EPYC), summing to 5.0 min.", "r²SCAN+U single point with band energies, 3 runs (spin-polarised): from 10 s (31 atoms, 3×3×3 k-mesh, bands at 1 k-point) to 2.1 min (93 atoms, 9 k-points, bands at 20 k-points, cell with vacuum) on 16 vCPUs (AMD EPYC), summing to 4.1 min.", "HSE06 single point with band energies (31 atoms, 3×3×3 k-mesh, bands at 6 k-points, spin-polarised): 77 s on 16 vCPUs (AMD EPYC).", "HSE06 single point, 2 runs (62 atoms, 4 k-points, spin-polarised, cell with vacuum): 1.8 to 1.9 min each on 16 vCPUs (AMD EPYC).", "Together these used 13 vCPU-hours.", "These runs were for 3 cuts of its faces together."]}}